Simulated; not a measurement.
{"formula": "Ba2UCmO6", "space_group": "Fm-3m", "property": "band gap", "method": {"name": "HSE06, without phonons or spin–orbit coupling", "program": "dft", "known_error": "We have no test on such magnets, and in our tests on four magnetic dioxides of actinides HSE06 missed the measured gap by 0.3 eV on average."}, "notes": ["Spin–orbit coupling, which is left out, splits a partly filled f shell, and may change this gap markedly.", "The remaining notes are on the crystal's structure and ground state.", "Nearly all the compounds of Cm from which the hull is built are copies of like elements' compounds, so a missing competing phase is likelier than usual.", "The ground state's moments on uranium are the spins alone, without the orbital moments that spin–orbit coupling brings. The real moments on uranium, and their order, may be quite different, or they may vanish.", "r²SCAN+U can choose the wrong magnetic order, or give one to a crystal that really has none."], "caution": "The crystal's structure or ground state is in some doubt; see the notes after the results.", "values": {"band_gap_eV": 3.89, "gap_type": "direct", "valence_top_at": "L", "conduction_bottom_at": "L", "least_direct_gap_eV": 3.89, "band_gap_with_spin_orbit_eV": null, "sizes_of_the_largest_moments_within_atomic_spheres_μB": {"Cm": 6.33, "U": 0.9}}, "structure": {"cell": {"a": 8.878}, "sites": [["Ba", "8c", 0.25, 0.25, 0.25], ["U", "4a", 0, 0, 0], ["Cm", "4b", 0.5, 0.5, 0.5], ["O", "24e", 0.2416, 0, 0]], "relaxed_in": "r²SCAN+U (U = 1 eV on uranium)", "starting_structure": "a guess, made by putting other elements into another crystal's structure, with its cell estimated from like compounds, by learned potentials and a fit to DFT's volumes"}, "ground_state": {"method": "r²SCAN+U", "program": "dft", "energy_above_hull_meV_per_atom": 0, "band_gap_eV": 2.76, "band_gap_with_spin_orbit_eV": 2.11, "magnetic_order": "ferromagnetic"}, "notes_on_the_results": {"notes": ["Both edges belong to the majority spin.", "The valence bands are as high at W, to within 0.01 eV.", "HSE06 with spin–orbit coupling isn't set up here for magnets. The change that the coupling makes in r²SCAN+U would leave a gap of 3.24 eV, but what it does to this partly filled shell there needn't hold in HSE06.", "The remaining notes are on the crystal's structure and ground state.", "One compound that might be among its lowest competing phases, Ba₁₇U₁₁O₄₂ (from the Materials Project, space group P-1, with 70 atoms in its primitive cell), went uncalculated, so the energy above the hull may be too low."]}, "run_times": {"this_property": ["HSE06 single point with band energies, 2 runs (10 atoms, 4×4×4 k-mesh, bands at 1 k-point, spin-polarised): 75 to 84 s each on 16 vCPUs (Intel Xeon).", "PBEsol+U single point, 2 runs (10 atoms, 16 k-points, spin-polarised): 4 to 6 s each on 4 vCPUs.", "PBEsol+U search for the lowest filling of the orbitals (10 atoms, 16 k-points, spin-polarised, light settings): 47 s on 4 vCPUs (Intel Xeon).", "Together these used 46 vCPU-minutes."]}}